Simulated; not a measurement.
{"formula": "YMg14Ti", "space_group": "Pm", "property": "magnetic ground state among collinear orders", "method": {"name": "r²SCAN", "program": "dft", "known_error": "On metals with no moment on V to Ni or in an f shell in our tests, it told rightly whether a magnet has a net moment or is an antiferromagnet in 4 of 7, gave moments to 7 of 18 that have no magnetic order, and made weak magnets' moments several times too large. Its competing phases and elements may have used any of our builds. Put on one zero, their energies agreed within 0.13 meV per atom in nine of ten, but about one magnetic run in fifty ended in another state."}, "notes": ["The moments are spins alone, and a site's is that within a sphere whose radius is about 0.4 of its atom's shortest bond.", "A label such as Mg1 counts that element's sites, in the structure's order.", "r²SCAN can give a metal moments that are too large, or that the real one lacks, and can choose the wrong order."], "caution": "Some of these results are doubtful; see the notes after them.", "values": {"magnetic_order": "antiferromagnetic", "kind_of_order_is_decided_in_this_method": true, "net_moment_μB_per_formula_unit": 0.0, "site_moments_μB": {"Mg1": [0.03, -0.03], "Ti": [1.52, -1.52]}, "list_of_orders": [{"order": "the ground state's order (spins opposed in all of the Ti–Ti pairs at 6.04 Å, all at 6.23 Å and all at 9.95 Å)", "energy_meV_per_magnetic_atom": -45}, {"order": "spins opposed in all of the Ti–Ti pairs at 6.04 Å, all at 6.23 Å and none at 9.95 Å", "energy_meV_per_magnetic_atom": -20}, {"order": "spins opposed in none of the Ti–Ti pairs at 6.04 Å, none at 6.23 Å and all at 9.95 Å", "energy_meV_per_magnetic_atom": -10.4}, {"order": "spins opposed in none of the Ti–Ti pairs at 6.04 Å, all at 6.23 Å and none at 9.95 Å", "energy_meV_per_magnetic_atom": -10.3}, {"order": "parallel spins", "energy_meV_per_magnetic_atom": 0}]}, "structure": {"cell": {"a": 6.041, "b": 9.954, "c": 6.233, "beta": 101.53}, "sites": [["Y", "1a", 0, 0, 0], ["Mg", "1a", 0.4662, 0, 0.7945], ["Mg", "1a", 0.503, 0, 0.3177], ["Mg", "1b", 0.4531, 0.5, 0.1376], ["Mg", "1b", 0.4654, 0.5, 0.6352], ["Mg", "1b", 0.9316, 0.5, 0.9712], ["Mg", "1b", 0.938, 0.5, 0.4712], ["Mg", "2c", 0.2257, 0.2571, 0.3298], ["Mg", "2c", 0.233, 0.265, 0.8217], ["Mg", "2c", 0.7109, 0.242, 0.1505], ["Mg", "2c", 0.7272, 0.2364, 0.6473], ["Ti", "1a", 0.0026, 0, 0.4988]], "relaxed_in": "r²SCAN", "starting_structure": "a calculated one from the Alexandria database"}, "ground_state": {"method": "r²SCAN", "program": "dft", "energy_above_hull_meV_per_atom": 53}, "notes_on_the_results": {"notes": ["By their coarse meshes of k-points, the list's energies can be several meV off.", "The crystal's relaxation began in space group Amm2 with 16 atoms in the primitive cell, and didn't keep that symmetry.", "Spins are opposed in all of the Ti–Ti pairs at 6.04 Å and in all at 6.23 Å. The spins form alternating (1 1 −1) layers, 4.3 Å apart. With its spins parallel, the net moment is 1.89 μB per formula unit, which counts the spin outside the spheres too.", "This is the lowest state found from 23 collinear starts. The list's distances and energies, per Ti, are from rougher runs with fewer k-points, on one structure close to the final one. With the two compared states relaxed and with the full k-points, this state lies 30 meV per Ti below parallel spins. The list leaves out further states, from −6.9 up.", "Parallel spins gain 217 meV per Ti by a distortion that changes the crystal's symmetry, to which an opposed order led, and the comparison allows for that."]}}